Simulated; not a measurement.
{"formula": "CaInSn", "space_group": "P6_3/mmc", "property": "optical response and colour of a metal", "method": {"name": "r²SCAN", "program": "dft", "known_error": "In our tests on 21 metals, its reflectance near 633 nm missed the measured one by 4 percentage points in the median, but by 19 to 28 in copper, TiN and AuAl₂, and in an earlier test by 38 in VN."}, "notes": ["The spectrum is that of independent particles, without local fields or spin–orbit coupling. The free electrons' damping isn't calculated, but taken as 0.1 eV. The transitions between bands are smeared by 0.1 eV, and their lifetimes, which would smooth peaks and dips, are left out.", "A reflectance is a flat surface's at normal incidence, and the colour is that of its mirror reflection in daylight. They and ε are means over polarisations. The film is free-standing and has that mean ε, and the sunlight is AM1.5G. The sphere is far smaller than the wavelength, and a value for a range is a mean over photon energy.", "The lowest plasmon is taken as the first energy at which ε₁ rises through zero with an ε₂ under 2, or under 5 if that zero is sharp. The strongest peak of energy loss can lie far higher. Over 8 eV ε₁ often grazes zero, so the plasmon can be many eV wide, and another zero could have counted. Its energy hasn't been tested against measurement."], "values": {"unscreened_plasma_energy_of_free_electrons_eV": 1.57, "polarisation_of_plasmon_and_onset": "none, as they are those of the mean ε", "lowest_plasmon_eV": 12.1, "interband_onset_eV": null, "reflectance_percent": {"450 nm": 57, "550 nm": 59, "633 nm": 58, "650 nm": 58}, "permittivity_at_633_nm": {"ε1": 13, "ε2": 29}, "interband_ε2": {"0.5 eV": 1.9, "0.75 eV": 6.4, "1 eV": 10, "1.25 eV": 15, "1.5 eV": 25, "2 eV": 29, "3 eV": 20, "5 eV": 5.9}, "colour_CIELAB": {"L*": 81, "a*": -2, "b*": 1, "C*": 2}, "sunlight_absorbed_by_an_opaque_piece_percent": 46, "daylight_through_a_10_nm_film_percent": 14, "width_of_hyperbolic_range_eV": 0.0, "absorption_of_a_small_sphere_in_water_um2_per_um3": {"400 to 700 nm": 11, "700 to 1350 nm": 2.0}, "mean_interband_ε2_from_800_to_2500_nm": 12}, "structure": {"cell": {"a": 4.714, "c": 17.925}, "sites": [["Ca", "2a", 0, 0, 0], ["Ca", "2b", 0, 0, 0.25], ["In", "4f", "1/3", "2/3", 0.1607], ["Sn", "4f", "1/3", "2/3", 0.6056]], "relaxed_in": "r²SCAN", "starting_structure": "a calculated one from the Alexandria database"}, "ground_state": {"method": "r²SCAN", "program": "dft", "energy_above_hull_meV_per_atom": 16, "magnetic_order": "none"}, "notes_on_the_results": {"notes": ["The mean ε₁ first rises through zero at 0.31 eV, but with an ε₂ of 9.8 that is too damped to count as a plasmon. The lowest zero that is sharp, or has little loss, is the plasmon at 12.10 eV.", "Up to 8 eV, the mean ε₂ of the transitions between bands has a local peak of 32 at 1.8 eV. It is already over 1 at 0.3 eV, the lowest energy that is looked at, so no onset is given. A clear window, in which it stays under 1 just above the plasmon, is looked for only where the plasmon lies under 5 eV.", "At 633 nm, by axis, ε is 22 + 29i across c and −5.9 + 28i along c. Depending on the polarisation, it reflects 55% across c and 63% along c, a contrast of 8 points.", "The absorption of a small sphere of it in water has no strong, clear peak between 0.5 and 5 eV, but rises to 93 μm² per μm³ by 5 eV. The sphere's plasmon needs ε₁ near −3.5 and a small ε₂.", "From 1.81 eV to 2.58 eV, ε₁ is negative for one polarisation and positive for another, and that is the widest of several such stretches. But to count as hyperbolic it has to be larger in size than ε₂ in both, and no such range is 0.05 eV wide. Within that stretch it comes nearest at 2.27 eV, where ε is 12 + 34i across c and −6.9 + 20i along c."]}, "run_times": {"this_property": ["r²SCAN single point with independent-particle optics (12 atoms, 243 k-points, 189 bands, k·p interpolation between the k-points): 2.8 min on 4 vCPUs (Intel Xeon)."]}}